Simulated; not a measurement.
{"formula": "Mn4InGaC2", "space_group": "P-6m2", "property": "magnetic ground state among collinear orders", "method": {"name": "r²SCAN", "program": "dft", "known_error": "On metals of V to Ni other than oxides and halides in our tests, it told rightly whether a magnet has a net moment or is an antiferromagnet in 82 of 96, made strong magnets' net moments 14% too large on average, and gave moments to 13 of 22 that have no magnetic order. Its competing phases and elements may have used any of our builds. Put on one zero, their energies agreed within 0.13 meV per atom in nine of ten, but about one magnetic run in fifty ended in another state."}, "notes": ["The moments are spins alone, and a site's is that within a sphere whose radius is about 0.4 of its atom's shortest bond.", "A label such as Mn1 counts that element's sites, in the structure's order.", "Plain r²SCAN's moments in the antiferromagnetic metals that we tested were about right where the measured ones are large, but 1 to 2 μB too high where those are about 2 μB or less. Plain r²SCAN also gives moments, small or large, to many metals that have no magnetic order."], "caution": "Some of these results are doubtful; see the notes after them.", "structure": {"cell": {"a": 2.962, "c": 12.745}, "sites": [["Mn", "2g", 0, 0, 0.3403], ["Mn", "2h", "1/3", "2/3", 0.1799], ["In", "1a", 0, 0, 0], ["Ga", "1d", "1/3", "2/3", 0.5], ["C", "2i", "2/3", "1/3", 0.2586]], "relaxed_in": "r²SCAN", "starting_structure": "a calculated one from the Open Quantum Materials Database"}, "values": {"magnetic_order": "antiferromagnetic", "kind_of_order_is_decided_in_this_method": true, "net_moment_μB_per_formula_unit": 0.0, "site_moments_μB": {"Mn1": [2.46, -2.46], "Mn2": [2.38, -2.38], "C": [0.29, -0.29]}, "list_of_orders": [{"order": "the ground state's order (spins opposed in none of the Mn1–Mn2 pairs at 2.69 Å, all of the Mn1–Mn1 pairs at 4.07 Å and all of the Mn2–Mn2 pairs at 4.62 Å)", "energy_meV_per_magnetic_atom": -21}, {"order": "spins opposed in none of the Mn1–Mn2 pairs at 2.69 Å, all of the Mn1–Mn1 pairs at 4.07 Å and none of the Mn2–Mn2 pairs at 4.62 Å", "energy_meV_per_magnetic_atom": -8.7}, {"order": "spins opposed in none of the Mn1–Mn2 pairs at 2.69 Å, none of the Mn1–Mn1 pairs at 4.07 Å and all of the Mn2–Mn2 pairs at 4.62 Å", "energy_meV_per_magnetic_atom": -8.4}, {"order": "parallel spins", "energy_meV_per_magnetic_atom": 0}, {"order": "spins opposed in all of the Mn1–Mn2 pairs at 2.69 Å, all of the Mn1–Mn1 pairs at 4.07 Å and all of the Mn2–Mn2 pairs at 4.62 Å", "energy_meV_per_magnetic_atom": 73}]}, "ground_state": {"method": "r²SCAN", "program": "dft", "energy_above_hull_meV_per_atom": 28}, "notes_on_the_results": {"notes": ["By their coarse meshes of k-points, the list's energies can be several meV off.", "Spins are parallel out to 3.98 Å, and opposed in all of the Mn1–Mn1 pairs at 4.07 Å and in all of the Mn2–Mn2 pairs at 4.59 Å. The spins form (001) layers 2.0 to 4.6 Å apart, two up and two down.", "This is the lowest state found from 24 collinear starts. The list's distances and energies, per Mn, are from rougher runs with fewer k-points, on the structure relaxed from parallel spins. With the two compared states relaxed and with the full k-points, this state lies 25 meV per Mn below parallel spins. The list leaves out further states, from +33 up."]}}